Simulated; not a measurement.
{"formula": "Ba3CdTi2O8", "space_group": "P-3m1", "property": "electric field gradients and quadrupole couplings", "method": {"name": "r²SCAN", "program": "dft", "known_error": "In our tests on 74 crystals, 83 quadrupole couplings of various elements lay typically 10% from the measured ones, and within 25% four times in five, though small ones can be far off."}, "notes": ["The gradients are for atoms at rest. Vzz is the tensor's principal value of largest size. A coupling is the size of eQVzz/h, for the isotope's tabulated quadrupole moment Q (Stone, IAEA, INDC(NDS)-0833, 2021). A site's number counts its element's sites in the structure's order.", "The remaining notes are on the crystal's structure and ground state.", "In a wide-gap oxide of Ti, V, Nb, Ta, Mo or W, the gap in r²SCAN is typically 0 to 15% below the measured edge of absorption, by our tests."], "values": {"sites": {"Ba1": {"Vzz_1e21_V_per_m2": -15.6, "asymmetry": 0.0, "isotope": "137Ba", "quadrupole_coupling_size_MHz": 88.9, "highest_NQR_line_MHz": 44.5}, "Ba2": {"Vzz_1e21_V_per_m2": -8.39, "asymmetry": 0.0, "isotope": "137Ba", "quadrupole_coupling_size_MHz": 47.9, "highest_NQR_line_MHz": 23.9}, "Cd": {"Vzz_1e21_V_per_m2": -5.68, "asymmetry": 0.0}, "Ti": {"Vzz_1e21_V_per_m2": -4.42, "asymmetry": 0.0, "Vzz_axis": "along c (towards a neighbouring O)", "isotope": "49Ti", "quadrupole_coupling_size_MHz": 26.4, "highest_NQR_line_MHz": 5.66}, "O1": {"Vzz_1e21_V_per_m2": -1.94, "asymmetry": 0.0, "isotope": "17O", "quadrupole_coupling_size_MHz": 1.2, "highest_NQR_line_MHz": 0.36}, "O2": {"Vzz_1e21_V_per_m2": 1.92, "asymmetry": 0.69, "isotope": "17O", "quadrupole_coupling_size_MHz": 1.19, "highest_NQR_line_MHz": 0.331}}}, "structure": {"cell": {"a": 5.928, "c": 7.548}, "sites": [["Ba", "1a", 0, 0, 0], ["Ba", "2d", "1/3", "2/3", 0.3491], ["Cd", "1b", 0, 0, 0.5], ["Ti", "2d", "1/3", "2/3", 0.7903], ["O", "2d", "1/3", "2/3", 0.0257], ["O", "6i", 0.1707, 0.8293, 0.6937]], "relaxed_in": "r²SCAN", "starting_structure": "a calculated one from the Alexandria database"}, "ground_state": {"method": "r²SCAN", "program": "dft", "energy_above_hull_meV_per_atom": 29, "magnetic_order": "none"}, "run_times": {"this_property": ["r²SCAN single point with electric field gradients (14 atoms, 240 k-points): 17 s on 4 vCPUs (Intel Xeon)."]}}